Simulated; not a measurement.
{"formula": "Rh2SiSb", "space_group": "P2_1/m", "property": "optical response and colour of a metal", "method": {"name": "r²SCAN", "program": "dft", "known_error": "In our tests on 21 metals, its reflectance near 633 nm missed the measured one by 4 percentage points in the median, but by 19 to 28 in copper, TiN and AuAl₂, and in an earlier test by 38 in VN."}, "notes": ["The spectrum is that of independent particles, without local fields or spin–orbit coupling. The free electrons' damping isn't calculated, but taken as 0.1 eV. The transitions between bands are smeared by 0.1 eV, and their lifetimes, which would smooth peaks and dips, are left out.", "A reflectance is a flat surface's at normal incidence, and the colour is that of its mirror reflection in daylight. They and ε are means over polarisations. The film is free-standing and has that mean ε, and the sunlight is AM1.5G. The sphere is far smaller than the wavelength, and a value for a range is a mean over photon energy.", "The lowest plasmon is taken as the first energy at which ε₁ rises through zero with an ε₂ under 2, or under 5 if that zero is sharp. The strongest peak of energy loss can lie far higher. Over 8 eV ε₁ often grazes zero, so the plasmon can be many eV wide, and another zero could have counted. Its energy hasn't been tested against measurement."], "values": {"unscreened_plasma_energy_of_free_electrons_eV": 3.78, "least_unscreened_plasma_energy_over_polarisations_eV": 2.51, "polarisation_of_plasmon_and_onset": "in the direction in which the crystal conducts best", "lowest_plasmon_eV": 19.51, "interband_onset_eV": null, "reflectance_percent": {"450 nm": 49, "550 nm": 52, "633 nm": 50, "650 nm": 49}, "permittivity_at_633_nm": {"ε1": 10, "ε2": 20}, "interband_ε2": {"0.5 eV": 12, "0.75 eV": 13, "1 eV": 20, "1.25 eV": 22, "1.5 eV": 23, "2 eV": 21, "3 eV": 15, "5 eV": 12}, "colour_CIELAB": {"L*": 77, "a*": -1, "b*": 2, "C*": 2}, "sunlight_absorbed_by_an_opaque_piece_percent": 49, "daylight_through_a_10_nm_film_percent": 22, "width_of_hyperbolic_range_eV": 0.0, "absorption_of_a_small_sphere_in_water_um2_per_um3": {"400 to 700 nm": 12, "700 to 1350 nm": 4.1}, "mean_interband_ε2_from_800_to_2500_nm": 18}, "structure": {"cell": {"a": 5.585, "b": 3.671, "c": 6.391, "beta": 89.92}, "sites": [["Rh", "2e", 0.0061, 0.25, 0.2657], ["Rh", "2e", 0.4964, 0.25, 0.1802], ["Si", "2e", 0.8072, 0.25, 0.9246], ["Sb", "2e", 0.2985, 0.25, 0.5871]], "relaxed_in": "r²SCAN", "starting_structure": "a calculated one from the Open Quantum Materials Database"}, "ground_state": {"method": "r²SCAN", "program": "dft", "energy_above_hull_meV_per_atom": 73, "magnetic_order": "none"}, "notes_on_the_results": {"notes": ["The free electrons' plasma energy is 3.78 eV (5.0 along b, 3.4 nearly perpendicular to the ab plane and 2.5 at 7° from a). The plasmon is given for light polarised in the direction in which the crystal conducts best. That polarisation's ε₁ first rises through zero at 0.82 eV, but with an ε₂ of 18 that is too damped to count as a plasmon. The lowest zero that is sharp, or has little loss, is the plasmon at 19.51 eV.", "Up to 8 eV, the mean ε₂ of the transitions between bands has a local peak of 24 at 1.4 eV. For light polarised in the direction in which the crystal conducts best, the ε₂ of the transitions between bands is already over 1 at 0.3 eV, the lowest energy that is looked at, so no onset is given. A clear window, in which it stays under 1 just above the plasmon, is looked for only where the plasmon lies under 5 eV.", "At 633 nm, depending on the polarisation, the reflectance runs from 44 to 54%, a contrast of 10 points.", "The absorption of a small sphere of it in water has no strong, clear peak between 0.5 and 5 eV, but rises to 40 μm² per μm³ by 5 eV. The sphere's plasmon needs ε₁ near −3.5 and a small ε₂.", "From 2.29 eV to 3.26 eV, ε₁ is negative for one polarisation and positive for another, and that is the widest of several such stretches. But to count as hyperbolic it has to be larger in size than ε₂ in both, and no such range is 0.05 eV wide. Within that stretch it comes nearest at 2.52 eV, where ε is −1.5 + 17i along b and 12 + 17i at 13° from a."]}, "run_times": {"this_property": ["r²SCAN single point with independent-particle optics (8 atoms, 450 k-points, 225-point k-mesh for the optics, 114 bands, k·p interpolation between the k-points): 97 s on 4 vCPUs (AMD EPYC)."]}}